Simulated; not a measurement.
{"formula": "MgZn2Se3", "space_group": "Cc", "property": "point defect", "of": {"defect": "Fe on Mg's site"}, "method": {"name": "r²SCAN supercell at one k-point, searched from several starting structures in PBEsol, corrected for its size, and set against HSE06's band edges", "program": "VASP 6.6.1, with our DFT code for the band edges and the permittivity, and pydefect 0.10.1 for the correction", "known_error": "Twenty-nine levels of Ti to Cu, nearly all in tetrahedral semiconductors, were 0.2 eV from measured ones on average, but both in gaps of over 3.5 eV were 0.8 too high; formation energies were 0.5 eV off for Schottky and Frenkel pairs, nearly all in halides, and a like calculation of neutral oxygen vacancies was 0.8 eV off."}, "notes": ["Charges from +2 to −2 were calculated, in a supercell of 48 atoms whose images lie 10.8 Å apart. There, at one mean-value k-point, away from Γ, VASP relaxed 23 defect structures with PBEsol, and then, with r²SCAN, the best at each charge that the defect held. A relaxation stops, often at its first step in the second functional, once it is predicted to gain under 4 meV more in the first or 8 meV in the second, and that gain is counted. One that runs out of steps may have up to 50 meV left. The size correction (after Kumagai and Oba) uses a static permittivity of 8.4 to 8.5 by axis.", "Where Fe has a partly filled d or f shell, its levels are less sure, since r²SCAN misplaces such a shell.", "The remaining notes are on the crystal's structure and ground state.", "The gap in r²SCAN is typically 20 to 30% too narrow, by our tests."], "structure": {"cell": {"a": 7.051, "b": 12.238, "c": 7.042, "beta": 109.34}, "sites": [["Mg", "4a", 0, 0.0856, 0], ["Zn", "4a", 0.0007, 0.2527, 0.5005], ["Zn", "4a", 0.0019, 0.4172, 0.0005], ["Se", "4a", 0.37, 0.411, 0.1162], ["Se", "4a", 0.3714, 0.2432, 0.629], ["Se", "4a", 0.3861, 0.0824, 0.1296]], "relaxed_in": "r²SCAN", "starting_structure": "a calculated one from the Alexandria database"}, "values": {"host_band_gap_eV": 2.78, "stable_charges": [1, 0, -1], "transition_levels": [{"charges": "+1/0", "above_valence_band_eV": 0.95, "below_conduction_band_eV": 1.83}, {"charges": "0/-1", "above_valence_band_eV": 2.67, "below_conduction_band_eV": 0.11}], "formation_energy_with_fermi_level_at_valence_band_top_eV": {"+1": -0.63, "0": 0.33, "-1": 3.0}, "formation_energy_with_fermi_level_in_mid_gap_eV": 0.33, "growth_for_these_energies": {"favours_the_defect": "most", "chemical_potentials_from_elements_at_0_K_eV": {"Fe": -0.25, "Mg": -2.38}, "in_equilibrium_with": ["the phases into which the crystal would decompose, in its place", "solid MgSe from the Materials Project", "solid FeSe from the Materials Project"]}, "unpaired_electrons": {"+1": 5, "0": 4, "-1": 3}, "capture_of_a_carrier": {"charge_before": 1, "captures": "electron", "zero_phonon_line_eV": 1.83, "relaxation_energy_eV": 0.26, "mean_phonon_energy_meV": 24, "huang_rhys_factor": 10.6, "classical_barrier_to_nonradiative_capture_eV": 2.41, "emission_peak_if_radiative_eV": 1.57, "emission_width_at_300_K_eV": 0.28}}, "ground_state": {"method": "r²SCAN", "program": "our DFT code", "energy_above_hull_meV_per_atom": 13, "magnetic_order": "none"}, "notes_on_the_results": {"notes": ["Aligned by the mean electrostatic potential, HSE06's valence-band top lies 0.34 eV below r²SCAN's, and its conduction-band bottom 0.14 eV above r²SCAN's, whose gap is 2.31 eV with the supercell's settings. Unless it is said below, a deep level stays put while those edges move, so its depth changes by that edge's shift.", "At a charge of 0, with four unpaired electrons and 94% of the atoms' spin on one Fe, it has 4 Se at 2.49 Å, where Mg had 4 Se at 2.56 Å. At a charge of −1, with three unpaired electrons and 99% of the atoms' spin on one Fe, it has 4 Se at 2.46 Å, where Mg had 4 Se at 2.56 Å. At a charge of +1, with five unpaired electrons and 84% of the atoms' spin on one Fe, it has 4 Se at 2.44 Å, where Mg had 4 Se at 2.56 Å.", "These energies put the crystal 13 meV per atom above its competing phases of other formulas, which is within the functional's error, so it is taken as level with them, which narrows the chemical potentials' range or fixes them.", "At a charge of +1 the defect can capture an electron from the conduction-band bottom, which frees 1.83 eV. The atoms then move, by 1.6 amu^½ Å in mass-weighted distance, and give 0.26 eV to phonons, so the emission peaks at 1.57 eV. Of that relaxation, 0.11 eV is the correction for the cell's size, mostly for the ions' polarisation beyond it. The motion and its forces are only those within the cell. By the forces that set off that motion, the phonons' mean energy is 24 meV, and so the Huang–Rhys factor is 11. That makes the band 0.19 eV wide at half its height in the cold, and 0.28 eV at 300 K. The two states' parabolas cross 2.4 eV up, which is the classical barrier to capture without light. Any error in HSE06's gap passes into these energies. Stiff modes rule the phonons' mean energy, so the Huang–Rhys factor is a lower bound. This isn't the light of a transition within Fe's own d or f shells, which wasn't calculated. In our tests in GaN, this method's emission peaks were 0.15 to 0.9 eV too low.", "With the Fermi level less than 0.63 eV above the valence-band top its energy is below zero, so it would form until it had pushed the Fermi level back.", "The level (0/−1) lies inside r²SCAN's own conduction band, and would leave the gap if it moved with that edge to HSE06's. The level (0/−1) lies so near the conduction-band bottom that the charge −1 may not be stable. An electron that might trap itself beside it wasn't sought. Only the nearest neighbours are listed, so longer bonds may be left out. HSE06 often makes so wide a gap too narrow, by a few tenths of an eV or, in the widest, by over 2 eV, so levels may lie further from one edge or both than is given, and one just inside the true gap may be missed. The edges' error also passes into the formation energies of charged states, and of those with a shallow or localised carrier."]}, "run_times": {"this_property": ["Our DFT code, r²SCAN single point (12 atoms, 36 k-points): 13 s on 4 vCPUs (AMD EPYC).", "Our DFT code, HSE06 single point (12 atoms, 36 k-points): 69 s on 16 vCPUs (AMD EPYC).", "Our DFT code, r²SCAN single point with band energies (12 atoms, 4×4×4 k-mesh, bands at 4 k-points): 18 s on 4 vCPUs (AMD EPYC).", "Our DFT code, r²SCAN DFPT Γ-point phonons, permittivity and Born charges with their ground state (12 atoms, 60 k-points, 5×5×5 k-mesh for the density and further k-points of its own for the field's response): 1.8 min on 16 vCPUs (AMD EPYC).", "pydefect, finite-size charge corrections, 24 runs: 2 to 4 s each on 4 vCPUs (AMD EPYC), summing to 69 s.", "Its runs, timed or not, include those on the perfect crystal, and any on an element, but not those behind its hull of competing phases."]}}